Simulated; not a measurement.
{"formula": "MgI2", "space_group": "P-3m1", "property": "relaxed structure and ground state", "method": {"name": "r²SCAN+D3", "program": "dft", "in_general": "The crystal is relaxed with density functional theory in a plane-wave PAW code, using r²SCAN+D3, with spin. That is r²SCAN, a meta-GGA functional, with the D3(BJ) correction for dispersion forces. DFT starts from a learned potential's guess (PET-MAD or PET-OMat) where that lies near the starting structure, and from the starting structure too where the guess goes far. A few collinear magnetic orders are tried wherever a moment survives, and the relaxation keeps the starting symmetry unless such an order lowers it. All this is at 0 K, for perfectly ordered crystals, without zero-point energy, spin–orbit coupling or a Hubbard U. D3 adds an attraction between pairs of atoms, whose strength goes by their elements and their numbers of neighbours. It is used with Becke–Johnson damping and without its three-body term. D4 has one, but its pair terms differ too, since they depend on charges and have other fitted numbers. In the binding between layers, chains or molecules, that difference outweighed the triples in about half of 38 crystals that we compared. For some elements the pairs' strength can change abruptly with the number of neighbours, which put steps of up to 75 meV per atom in the energies of their measured crystals as we scaled the cells. Such steps turned up with Cr, Mn, Fe, Co, Ni, Ge, Mo, Tc, Ru, Pd, In, Sn, W, Re, Tl and Pb, though seldom with some of them.", "caveats": ["Spin–orbit coupling, which is left out, may narrow this gap. In our tests on 207 iodides, pooled over methods from PBE and r²SCAN to hybrids and G₀W₀, it took 0.2 eV off the gap in the median, and up to 0.5."]}, "values": {"volume_Å3_per_atom": 34.38, "density_g_per_cm3": 4.48, "formation_energy_eV_per_atom": -1.227, "band_gap_eV": 4.14, "least_direct_gap_eV": 4.54, "magnetic_order": "none"}, "structure": {"cell": {"a": 4.154, "c": 6.903}, "sites": [["Mg", "1a", 0, 0, 0], ["I", "2d", "1/3", "2/3", 0.2414]], "relaxed_in": "r²SCAN+D3", "starting_structure": "a measured one from the Crystallography Open Database", "before_relaxation": {"space_group": "P-3m1", "cell": {"a": 4.154, "c": 6.862}, "sites": [["Mg", "1a", 0, 0, 0], ["I", "2d", "1/3", "2/3", 0.2424]]}}, "measured": ["Measured at 150 K: a = 4.154 Å and c = 6.862 Å (Brogan et al., Acta Crystallographica C, 2003; COD 2013551). The relaxed volume is 0.6% larger. In the measured cell, the relaxed fractional coordinates put every atom within 0.01 Å of its measured place."], "notes_on_the_results": {"notes": ["Relaxed MgI₂: space group P-3m1, 3 atoms in the primitive cell, 34.38 Å³ per atom, 4.48 g/cm³", "Neighbours: Mg has 6 I at 2.92 Å [MgI₆ octahedron]. I has 3 Mg at 2.92 Å.", "The strongest bonds, judged by their lengths, form layers, and the shortest contact between those is I–I at 4.30 Å.", "Formation energy: −1.227 eV per atom, from hcp Mg (space group P6_3/mmc) and solid I₂ (space group Cmce).", "Magnetism: no moments survive from a start with parallel spins.", "Band gap (r²SCAN+D3): 4.14 eV, indirect, from Γ to a point near k = (0, 0.47, 0.33). The least direct gap is 4.54 eV, at Γ. Spin–orbit coupling, which is left out, may narrow this gap. In our tests on 207 iodides, pooled over methods from PBE and r²SCAN to hybrids and G₀W₀, it took 0.2 eV off the gap in the median, and up to 0.5. Here k is in the reciprocal axes of the conventional cell."]}, "run_times": {"this_calculation": ["r²SCAN+D3 single point (3 atoms, 144 k-points, spin-polarised): 3 s on 4 vCPUs (AMD EPYC).", "r²SCAN+D3 relaxation, 2 runs (3 atoms): 4 s (144 k-points, 6 steps) and 5 s (450 k-points, 3 steps) on 4 vCPUs (AMD EPYC).", "r²SCAN+D3 single point with band energies, 2 runs (3 atoms, 144 k-points): 3 s (bands at 54 k-points) and 4 s (bands at 83 k-points) on 4 vCPUs (AMD EPYC).", "s-dftd3, D3 dispersion energies at several volumes (3 atoms): 1 s on 4 vCPUs (AMD EPYC).", "Together these used 80 vCPU-seconds."]}}